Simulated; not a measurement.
{"formula": "Co4TeO8", "space_group": "P-1", "property": "refractive index and optical absorption", "method": {"name": "r²SCAN+U by independent particles, moved to HSE06's gap, without excitons, local fields, phonons or spin–orbit coupling", "program": "dft", "known_error": "We have no test on magnets, and in our tests on 54 other crystals with direct gaps over 1.2 eV, it missed the refractive index measured below the gap by 3% on average."}, "notes": ["The onsets share the error of HSE06's gap. In our tests on 44 magnetic insulators of 3d metals, HSE06 missed the measured gap, mostly an edge of absorption, by 0.7 eV on average, and was usually too wide.", "Coordinates of k are in the reciprocal axes of the conventional cell.", "The remaining notes are on the crystal's structure and ground state.", "In our tests on oxides, the gap in r²SCAN with a U missed measured ones by 0.5 eV on average, and was about as often too wide as too narrow.", "r²SCAN+U can choose the wrong magnetic order, or give one to a crystal that really has none.", "With a U, an order of the d orbitals can distort a crystal far more than it really does."], "caution": "Some of these results are doubtful; see the notes after them.", "values": {"refractive_index_at_long_wavelengths": 2.16, "electronic_permittivity": 4.66, "refractive_index_at_589_nm": 2.35, "refractive_index_at_589_nm_by_polarisation": {"at 18° from c": 2.03, "at 58° from b": 2.39, "at 30° from a": 2.59}, "birefringence_at_long_wavelengths": 0.364, "birefringence_at_589_nm": 0.559, "abbe_number": null, "onset_of_direct_absorption_at_1_per_μm_eV": 2.41, "onset_above_band_gap_eV": 0.16, "onset_of_direct_absorption_at_10_per_μm_eV": 2.6, "direct_absorption_at_589_nm_per_μm": 0, "efficiency_of_an_ideal_solar_cell_0.5_μm_thick_by_direct_absorption_percent": 13.2}, "structure": {"cell": {"a": 5.88, "b": 6.029, "c": 10.082, "alpha": 91.23, "beta": 102.61, "gamma": 119.11}, "sites": [["Co", "1a", 0, 0, 0], ["Co", "1b", 0, 0, 0.5], ["Co", "1c", 0, 0.5, 0], ["Co", "1d", 0.5, 0, 0], ["Co", "1g", 0, 0.5, 0.5], ["Co", "1h", 0.5, 0.5, 0.5], ["Co", "2i", 0.0075, 0.2526, 0.7495], ["Te", "1e", 0.5, 0.5, 0], ["Te", "1f", 0.5, 0, 0.5], ["O", "2i", 0.1883, 0.346, 0.5919], ["O", "2i", 0.188, 0.8458, 0.0932], ["O", "2i", 0.2406, 0.4033, 0.1066], ["O", "2i", 0.2441, 0.9008, 0.6084], ["O", "2i", 0.2589, 0.1035, 0.3889], ["O", "2i", 0.2662, 0.151, 0.8971], ["O", "2i", 0.2678, 0.6529, 0.3969], ["O", "2i", 0.2861, 0.6123, 0.8816]], "relaxed_in": "r²SCAN+U (U = 2.3 eV on Co)", "starting_structure": "a calculated one from the Materials Project"}, "ground_state": {"method": "r²SCAN+U", "program": "dft", "energy_above_hull_meV_per_atom": 136, "magnetic_order": "ferrimagnetic"}, "notes_on_the_results": {"notes": ["Every transition is moved up by 1.31 eV, which makes the least direct gap 2.37 eV, as in HSE06. The band gap in HSE06 is 2.25 eV, and without phonons nothing is absorbed between the two.", "The transition across r²SCAN+U's least direct gap, at a point near k = (−0.44, 0.36, 0.31), is forbidden or nearly so: its Kane energy 2|p|²/m is under 0.01 eV. No transition at that point up to 3.0 eV higher has a mean Kane energy of 1 eV.", "Some polarisation reaches 1 per μm at 2.40 eV, and at 2.53 eV all of them do, a spread of 0.13 eV. The first polarisation lies at 33° from a and the last at 9° from c, 80° apart.", "Up to 9 eV, the mean ε₂, smoothed by 0.1 eV, has peaks of 2.5 at 2.7 eV and 5.1 at 6.3 eV.", "The mean index rises by 0.3818 from 656 to 486 nm, for an Abbe number of 3.5, which doesn't count, since the crystal absorbs at or near those wavelengths.", "Sunlight (AM1.5G) offers 9.8 mA/cm² above the band gap of 2.25 eV, of which a film 500 nm thick on a mirror, with no reflection at its front, absorbs 7.4 by direct transitions. With only the radiative loss of a perfect absorber with that gap, a film's efficiency would be 13.2%. That is as uncertain as the absorption near the edge.", "The shift exceeds the gap that it corrects, so the strength of the absorption near the edge is uncertain. Where that absorption is strong, the index is uncertain too, even at long wavelengths. In a magnet one shift for all transitions is crude, and those within an ion's own shell, which colour many such crystals, are missing. If p, d or f levels of Te form a band edge, spin–orbit coupling mixes them, which can brighten a weak or forbidden transition, though not one that parity forbids, and can shrink the spread between polarisations.", "The remaining notes are on the crystal's structure and ground state.", "The crystal's relaxation began in space group C2/m with 26 atoms in the primitive cell, and didn't keep that symmetry."]}, "run_times": {"this_property": ["HSE06 single point with band energies, 2 runs (26 atoms, 24 k-points, bands at 6 k-points, spin-polarised): 2.0 to 3.4 min each on 16 vCPUs (AMD EPYC).", "PBEsol+U single point, 2 runs (26 atoms, 12 k-points, spin-polarised): 22 to 23 s each on 4 vCPUs.", "PBEsol+U search for the lowest filling of the orbitals (26 atoms, 12 k-points, spin-polarised, light settings): 5.4 min on 4 vCPUs (AMD EPYC).", "r²SCAN+U single point with independent-particle optics (26 atoms, 144 k-points, 36-point k-mesh for the optics, 243 bands, k·p interpolation between the k-points, spin-polarised): 2.8 min on 16 vCPUs (AMD EPYC).", "r²SCAN+U single point with independent-particle optics (26 atoms, 144 k-points, 1 k-point for the optics, 73 empty bands, spin-polarised): 4.8 min on 16 vCPUs (AMD EPYC).", "Together these used 3.9 vCPU-hours."]}}